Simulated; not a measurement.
{"formula": "Pb9TiO11", "space_group": "P4", "property": "one free layer's structure and bands, and the energy to peel it off the crystal", "method": {"name": "r²SCAN+rVV10, with HSE06 for the gap that is marked so", "program": "dft", "known_error": "In our tests its exfoliation energies lay within the wide scatter of measurements for three crystals and 35% under the one measurement for a fourth, the gaps of 11 monolayers were on average a fifth narrower than tunnelling spectra give on a substrate (which itself narrows them), and the ionisation energies of three dichalcogenides were within 0.15 eV of the usual values on a substrate, so that with the narrow gaps their affinities came out 0.4 to 0.6 eV too large, while wide-gap BN's ionisation energy was 1.5 eV too small. Those tests were all without HSE06."}, "notes": ["Energies are for each Å² that the layer has in the crystal.", "A layer's two faces differ, and the crystal's layers all point one way, so the free layer's energy includes that of the field across it, which the crystal lacks.", "The layer is polar, so its ionisation energies and affinities are for its lower face and then its upper one, by the heights in its structure.", "The layer's other figures leave out spin–orbit coupling.", "The layer was relaxed with about 14 Å of vacuum between its images, keeping its symmetry, and wasn't tested for distortions or unstable vibrations. Its cell is converged to about 0.3% by its stress, with any steps made between relaxations in fixed cells.", "The space group and the ground state are the bulk crystal's, as are the sizes of the errors in the later notes, though their warnings about the method hold for the layer too.", "The remaining notes are on the crystal's structure and ground state.", "The gap in r²SCAN+rVV10 is typically 20 to 30% too narrow, by our tests.", "With spin–orbit coupling a gap in r²SCAN+rVV10 is usually too narrow, so it needn't be nearer the real one than the gap without."], "caution": "Some of these results are doubtful; see the notes after them.", "structure": {"free_layer": {"layer_group_in_its_standard_setting": "p4", "cell": {"a": 8.813, "b": 8.813, "gamma": 90.0}, "columns": ["element", "x", "y", "height_Å"], "atoms": [["Pb", 0.1089, 0.306, -1.64], ["Pb", 0.306, 0.8911, -1.64], ["Pb", 0.694, 0.1089, -1.64], ["Pb", 0.8911, 0.694, -1.64], ["Pb", 0.0, 0.0, 0.685], ["Pb", 0.1855, 0.6089, 0.88], ["Pb", 0.3911, 0.1855, 0.88], ["Pb", 0.6089, 0.8145, 0.88], ["Pb", 0.8145, 0.3911, 0.88], ["Ti", 0.5, 0.5, -0.049], ["O", 0.0984, 0.7992, -0.506], ["O", 0.2008, 0.0984, -0.506], ["O", 0.7992, 0.9016, -0.506], ["O", 0.9016, 0.2008, -0.506], ["O", 0.0, 0.5, -0.421], ["O", 0.5, 0.0, -0.421], ["O", 0.301, 0.4019, -0.309], ["O", 0.4019, 0.699, -0.309], ["O", 0.5981, 0.301, -0.309], ["O", 0.699, 0.5981, -0.309], ["O", 0.5, 0.5, 1.64]], "relaxed_in": "r²SCAN+rVV10"}, "bulk_crystal": {"cell": {"a": 8.959, "c": 4.741}, "sites": [["Pb", "1a", 0, 0, 0], ["Pb", "4d", 0.1017, 0.3027, 0.5137], ["Pb", "4d", 0.1969, 0.6032, 0.0178], ["Ti", "1b", 0.5, 0.5, 0.7783], ["O", "1b", 0.5, 0.5, 0.1445], ["O", "2c", 0, 0.5, 0.7655], ["O", "4d", 0.1035, 0.8015, 0.756], ["O", "4d", 0.3024, 0.4041, 0.7497]], "relaxed_in": "r²SCAN+rVV10", "starting_structure": "a calculated one from the Alexandria database"}}, "values": {"exfoliation_energy_meV_per_Å2": 22.7, "exfoliation_energy_meV_per_atom": 87, "layer_band_gap_eV": 3.32, "layer_band_gap_hse06_eV": 3.82, "layer_band_gap_with_spin_orbit_eV": 3.21, "layer_ionisation_energy_eV": [5.02, 5.47], "layer_electron_affinity_eV": [1.7, 2.15], "layer_step_in_vacuum_level_eV": 0.45, "layer_magnetic_order": "none", "layer_thickness_between_outermost_nuclei_Å": 3.28, "layer_strain_when_freed_percent": -1.6, "layer_spacing_in_the_crystal_Å": 4.74, "shortest_contact_between_layers_Å": 3.0}, "ground_state": {"method": "r²SCAN+rVV10", "program": "dft", "energy_above_hull_meV_per_atom": 64, "magnetic_order": "none"}, "notes_on_the_results": {"notes": ["Whether the layer's gap is direct is left open, since its cell is nearly 5 copies of a smaller one.", "In HSE06, by the DFT code, at the same positions and without spin–orbit coupling or a dipole correction, the layer's gap is 3.82 eV. The crystal's gap in HSE06 is 2.41 eV.", "In the DFT code's r²SCAN+rVV10, with no dipole correction, the layer's gap is 3.21 eV with spin–orbit coupling and 3.30 eV without.", "The shortest contact between the crystal's layers is Ti–O, which may be partly a chemical bond, unlike those in the van der Waals crystals of our tests."]}, "run_times": {"this_property": ["r²SCAN+rVV10 single point, 7 runs (21 atoms): from 19 s (9 k-points, cell with vacuum) to 35 s (54 k-points) on 4 vCPUs (AMD EPYC), summing to 3.0 min.", "r²SCAN+rVV10 single point, 3 runs (21 atoms, 54 k-points): 9 to 13 s each on 16 vCPUs (AMD EPYC), summing to 34 s.", "r²SCAN+rVV10 relaxation in a fixed cell, 3 runs (21 atoms, 9 k-points, cell with vacuum): from 13 s to 17 s (both of those: 6 steps) on 16 vCPUs (AMD EPYC), summing to 45 s.", "r²SCAN+rVV10 single point with band energies, 4 runs (21 atoms, cell with vacuum): from 37 s (9 k-points, bands at 37 k-points) to 53 s (8 k-points, bands at 53 k-points) on 16 vCPUs (AMD EPYC), summing to 2.9 min.", "HSE06 single point (21 atoms, 4 k-points, cell with vacuum): 14 s on 32 vCPUs (AMD EPYC).", "HSE06 single point with band energies (21 atoms, 45 k-points, bands at 4 k-points): 66 s on 16 vCPUs (Intel Xeon).", "r²SCAN+rVV10+SOC single point with band energies (21 atoms, 8 k-points, bands at 11 k-points, cell with vacuum): 54 s on 16 vCPUs (AMD EPYC).", "Together these used 2.0 vCPU-hours."]}}